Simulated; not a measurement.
{"formula": "Ca6ZnGa5", "space_group": "Cmmm", "property": "electric field gradients and quadrupole couplings", "method": {"name": "r²SCAN", "program": "dft", "known_error": "In our tests on 74 crystals, 83 quadrupole couplings of various elements lay typically 10% from the measured ones, and within 25% four times in five, though small ones can be far off."}, "caution": "Some of these results are doubtful; see the notes after them.", "structure": {"cell": {"a": 5.139, "b": 15.421, "c": 7.352}, "sites": [["Ca", "4k", 0, 0, 0.2503], ["Ca", "8n", 0, 0.3332, 0.25], ["Zn", "2b", 0.5, 0, 0], ["Ga", "2c", 0.5, 0, 0.5], ["Ga", "4i", 0, 0.1652, 0], ["Ga", "4j", 0, 0.1664, 0.5]], "relaxed_in": "r²SCAN", "starting_structure": "a calculated one from the Alexandria database"}, "values": {"sites": null}, "ground_state": {"method": "r²SCAN", "program": "dft", "energy_above_hull_meV_per_atom": 58, "magnetic_order": "none"}, "notes_on_the_results": {"notes": ["The gradients are for atoms at rest. Vzz is the tensor's principal value of largest size, in 10²¹ V/m², and η its asymmetry. C_Q is the size of eQVzz/h, for ⁶⁹Ga, which has spin 3/2 and Q = +171 mb (Stone, IAEA, INDC(NDS)-0833, 2021). A site's number counts its element's sites in the structure's order. None is given as a value, since a gradient at Ga didn't settle.", "At Ga1, Vzz = −3.31 along c and η = 0.08, so ⁶⁹Ga has C_Q = 13.7 MHz and its NQR line at 6.85 MHz. A coarser mesh of k-points changes it by 13%.", "The gradient at Ga2 didn't settle, since its Vzz of about +0.87 changes by 0.23 on a coarser mesh of k-points.", "The gradient at Ga3 didn't settle, since its Vzz of about −0.16 changes by 0.18 on a coarser mesh of k-points.", "By Löwdin's projections, Ga1's p orbital along the axis of Vzz holds 0.98 electrons, and the two across it 0.75 each on average. These counts move charge from anions to cations, so they compare only between sites with like neighbours, and to about 0.03 electron. In our tests such counts followed large changes of a gradient, but not always those of about 10%.", "Vzz at other sites: Ca1 −0.10 (with η = 0.90, so of unsure sign), Ca2 +0.24, Zn +0.68. Vzz at Ca1 and Zn is unsure, since it changes much with the k-points.", "At another element's site that isn't called unsure, a coarser mesh of k-points may change the gradient by up to a quarter, or by 0.04 × 10²¹ V/m² where it is small."]}, "run_times": {"this_property": ["r²SCAN single point with electric field gradients, 2 runs (12 atoms): 11 s (320 k-points) and 18 s (648 k-points) on 16 vCPUs (AMD EPYC).", "r²SCAN single point (12 atoms, 320 k-points): 16 s on 16 vCPUs (AMD EPYC).", "Together these used 12 vCPU-minutes."]}}